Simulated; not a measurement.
{"formula": "Mg3B7O13F", "space_group": "R3c", "property": "refractive index and optical absorption", "method": {"name": "r²SCAN by independent particles, moved to HSE06's gap, without excitons, local fields, phonons or spin–orbit coupling", "program": "dft", "known_error": "In our tests on 54 crystals with direct gaps over 1.2 eV, it missed the refractive index measured below the gap by 3% on average, while Abbe numbers were about a quarter too high, and absorption near the edge was often only half the measured."}, "notes": ["The onsets share the error of HSE06's gap. In our tests on 19 crystals other than halides to which it gave over 6 eV, HSE06 missed the measured gap, mostly an edge of absorption, by 0.65 eV on average, and was usually too narrow.", "The remaining notes are on the crystal's structure and ground state.", "The gap in r²SCAN is typically 20 to 30% too narrow, by our tests."], "structure": {"cell": {"a": 8.46, "c": 21.13}, "sites": [["Mg", "18b", 0.059, 0.529, 0], ["B", "6a", 0, 0, 0.1122], ["B", "18b", 0.0055, 0.4996, 0.2591], ["B", "18b", 0.1009, 0.2053, 0.4807], ["O", "6a", 0, 0, 0.4975], ["O", "18b", 0.0226, 0.4389, 0.6971], ["O", "18b", 0.0272, 0.2268, 0.9219], ["O", "18b", 0.0679, 0.3719, 0.1391], ["O", "18b", 0.1642, 0.0055, 0.6146], ["F", "6a", 0, 0, 0.3064]], "relaxed_in": "r²SCAN", "starting_structure": "a guess, made by putting other elements into another crystal's structure, and relaxing or resizing it with learned potentials"}, "values": {"refractive_index_at_long_wavelengths": 1.58, "electronic_permittivity": 2.5, "refractive_index_at_589_nm": 1.59, "refractive_index_at_589_nm_by_polarisation": {"across c": 1.6, "along c": 1.58}, "birefringence_at_long_wavelengths": 0.02, "birefringence_at_589_nm": 0.02, "abbe_number": 99, "onset_of_direct_absorption_at_1_per_μm_eV": 7.64, "onset_above_band_gap_eV": 0.58, "onset_of_direct_absorption_at_10_per_μm_eV": 8.49, "direct_absorption_at_589_nm_per_μm": 0, "efficiency_of_an_ideal_solar_cell_0.5_μm_thick_by_direct_absorption_percent": 0.0}, "ground_state": {"method": "r²SCAN", "program": "dft", "energy_above_hull_meV_per_atom": 0, "magnetic_order": "none"}, "notes_on_the_results": {"notes": ["Every transition is moved up by 1.21 eV, which makes the least direct gap 7.06 eV, as in HSE06. That is also its band gap.", "The transition across r²SCAN's least direct gap, at Γ, is forbidden or nearly so: its Kane energy 2|p|²/m is under 0.01 eV. The first transition at that point whose mean Kane energy is 1 eV or more lies 0.87 eV higher.", "Direct absorption that is under 1 per μm, but can still matter in a thick piece, begins at the least direct gap of 7.06 eV.", "Some polarisation reaches 1 per μm at 7.54 eV, and at 7.76 eV all of them do, a spread of 0.22 eV. By axis, it is first reached at 7.76 eV across c and 7.54 eV along c.", "Up to 14 eV, the mean ε₂, smoothed, has a peak of 0.47 at 8.6 eV."]}, "run_times": {"this_property": ["HSE06 single point with band energies (48 atoms, 16 k-points, bands at 2 k-points): 56 s on 16 vCPUs (AMD EPYC).", "r²SCAN single point with independent-particle optics (48 atoms, 50 k-points, 117 empty bands): 19 min on 4 vCPUs (AMD EPYC).", "r²SCAN single point with independent-particle optics (48 atoms, 50 k-points, 1 k-point for the optics, 81 empty bands): 20 s on 16 vCPUs (AMD EPYC).", "Together these used 98 vCPU-minutes."]}}